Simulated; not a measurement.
{"formula": "Li2TlBi", "space_group": "Fm-3m", "property": "band gap", "method": {"name": "HSE06, without phonons or spin–orbit coupling, but for the values that name the coupling", "program": "dft", "known_error": "In our tests HSE06 closed several narrow gaps, of up to 0.3 eV, and an optical one of 0.75 eV. A zero can also be false where the real crystal has a lower symmetry."}, "notes": ["The change that spin–orbit coupling makes to the gap is from HSE06 made self-consistent with it.", "A gap that the coupling opens usually lies between inverted bands.", "The remaining notes are on the crystal's structure and ground state.", "The ground state's two gaps alone don't show whether spin–orbit coupling has inverted the bands."], "structure": {"cell": {"a": 7.154}, "sites": [["Li", "8c", 0.25, 0.25, 0.25], ["Tl", "4a", 0, 0, 0], ["Bi", "4b", 0.5, 0.5, 0.5]], "relaxed_in": "r²SCAN", "starting_structure": "a calculated one from the Materials Project"}, "values": {"band_gap_eV": 0.0, "band_gap_with_spin_orbit_eV": 0.12}, "ground_state": {"method": "r²SCAN", "program": "dft", "energy_above_hull_meV_per_atom": 12, "band_gap_eV": 0.12, "band_gap_with_spin_orbit_eV": 0.14, "magnetic_order": "none"}, "notes_on_the_results": {"notes": ["The bands touch, cross or nearly do, so any gap is under 0.05 eV.", "The band edges aren't followed once the gap has closed, so how far the bands overlap or have crossed is unknown."]}, "run_times": {"this_property": ["HSE06 single point with band energies (4 atoms, 6×6×6 k-mesh, bands at 3 k-points): 13 s on 16 vCPUs (AMD EPYC).", "HSE06+SOC single point with band energies, 6 runs (4 atoms, 6×6×6 k-mesh): from 51 s (bands at 2 k-points) to 92 s (bands at 15 k-points) on 16 vCPUs (AMD EPYC), summing to 7.5 min.", "Together these used 2.1 vCPU-hours."]}}